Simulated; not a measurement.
{"formula": "Cs3PdF6", "space_group": "P4/mnc", "property": "electric field gradients and quadrupole couplings", "method": {"name": "r²SCAN", "program": "dft", "known_error": "In our tests on 74 crystals, none a known magnet or with a U, 83 quadrupole couplings lay typically 10% from the measured ones, but small ones can be far off, and in four salts with nearly degenerate d orbitals Fe's Mössbauer splittings were mostly 1.6 to 3 times too large."}, "notes": ["The gradients are for atoms at rest. Vzz is the tensor's principal value of largest size. A coupling is the size of eQVzz/h, for the isotope's tabulated quadrupole moment Q (Stone, IAEA, INDC(NDS)-0833, 2021). A site's number counts its element's sites in the structure's order.", "The gradients are those of the magnetic state, whose order, uneven filling of the orbitals or slight distortion can give a site a gradient or an asymmetry that the structure's symmetry forbids. Where it makes a site's atoms differ, the largest is given. An NQR line leaves out the hyperfine field of that order, which would split it.", "The remaining notes are on the crystal's structure and ground state.", "r²SCAN can choose the wrong magnetic order, or give one to a crystal that really has none."], "caution": "The crystal's structure or ground state is in some doubt; see the notes after the results.", "values": {"sites": {"Cs1": {"Vzz_1e21_V_per_m2": -1.35, "asymmetry": 0.0, "Vzz_axis": "along c (towards a neighbouring F)", "isotope": "133Cs", "quadrupole_coupling_size_MHz": 0.112, "highest_NQR_line_MHz": 0.024}, "Cs2": {"Vzz_1e21_V_per_m2": 6.73, "asymmetry": 0.57, "Vzz_axis": "at right angles to c", "isotope": "133Cs", "quadrupole_coupling_size_MHz": 0.558, "highest_NQR_line_MHz": 0.116}, "Pd": {"Vzz_1e21_V_per_m2": null}, "F1": {"Vzz_1e21_V_per_m2": 7.82, "asymmetry": 0.0}, "F2": {"Vzz_1e21_V_per_m2": 16.2, "asymmetry": 0.03}}}, "structure": {"cell": {"a": 6.526, "c": 10.14}, "sites": [["Cs", "2a", 0, 0, 0], ["Cs", "4d", 0, 0.5, 0.25], ["Pd", "2b", 0, 0, 0.5], ["F", "4e", 0, 0, 0.2821], ["F", "8h", 0.2265, 0.3744, 0]], "relaxed_in": "r²SCAN", "starting_structure": "a calculated one from the Alexandria database"}, "ground_state": {"method": "r²SCAN", "program": "dft", "energy_above_hull_meV_per_atom": 21, "magnetic_order": "antiferromagnetic"}, "notes_on_the_results": {"notes": ["In 10²¹ V/m², Vzz comes out as −16.2 (asymmetry 0.00) at Pd. That isn't given as a value, since it's what is left of large parts that cancel, on which our codes have disagreed.", "The remaining notes are on the crystal's structure and ground state.", "Learned potentials relaxed some other structures of this formula and put them higher, and DFT didn't calculate them, so one may still be lower.", "Without a U, the gap in r²SCAN of a compound with moments on an open d shell can be several times too narrow."]}, "run_times": {"this_property": ["r²SCAN single point with electric field gradients (40 atoms, 50 k-points, spin-polarised): 67 s on 16 vCPUs (Intel Xeon)."]}}